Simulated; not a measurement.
{"series": "Reduction of Mo(IV) with 1 × L, at a net charge of 0, to Mo(III), with no proton", "what_changes": "the ligand L", "about": "These values are gathered from the members' own records, and the series may have further members that aren't given here. A pair of members is compared in the methods that have both. The methods disagree on it if two put it in opposite orders, each by more than any stated margin, and it's otherwise too close to tell if one is within that margin. Signs are counted likewise. A percentage is null where the mean size is within the margin. Agreement between methods doesn't show that they're right.", "quantities": [{"quantity": "standard potential against the hydrogen electrode, in V, with 12 outer waters", "methods_and_checks": ["Single points in def2-TZVPD and SMD water, with any CCSD(T) in a local approximation (DLPNO) and near its basis limit, on B3LYP-D4's structures and vibrations of the lowest forms that a learned potential proposed, at 25 °C. Any CCSD(T) has ωB97M-V's outer waters. All methods share their arrangements, which scatter by about 6 kJ/mol a solute, so small differences between members may be chance. Against 76 potentials that were measured, or follow from measured constants, ωB97M-V's values with 12 outer waters were 0.20 V off on average (34% of their mean size), with a mean error of +0.12. The other methods' average misses were: PBE0-D3(BJ) 0.19, r²SCAN-D4 0.31, CCSD(T) 0.08 (on 12). Between like-charged cases that differ only in the ion or the ligand, the 104 changes were off by 35% of their measured mean size, and 96% of the 83 of 0.2 V or more had the right sign. Within one oxidation state, the 46 changes were off by 14% of their measured mean size, and 100% of the 35 of 0.2 V or more had the right sign. The check of ωB97M-V, whose marks were 0.3 V, 50% and 85%, was passed."], "members": [{"member": "chloride", "note": "[MoCl(OH)₃(H₂O)₂] + e⁻ ⇌ [MoCl(OH)₃(H₂O)₂]⁻. Its record lists a doubt.", "ωB97M-V": -0.41, "PBE0-D3(BJ)": -0.4, "r²SCAN-D4": -0.63}, {"member": "fluoride", "note": "[MoF(OH)₃(H₂O)₂] + e⁻ ⇌ [MoF(OH)₃(H₂O)₂]⁻.", "ωB97M-V": -0.33, "PBE0-D3(BJ)": -0.36, "r²SCAN-D4": -0.56}], "agreement": {"margin": 0.05, "all methods": {"on_each_member's_sign": {"agree": 2, "disagree": 0}, "on_each_pair's_order": {"agree": 0, "disagree": 0, "too_close_to_tell": 1}}, "PBE0-D3(BJ) against ωB97M-V": {"on_each_member's_sign": {"agree": 2, "disagree": 0}, "on_each_pair's_order": {"agree": 0, "disagree": 0, "too_close_to_tell": 1}, "mean_difference": -0.01, "mean_absolute_difference_as_percent_of_the_mean_size": 5.4, "mean_absolute_difference_in_changes_between_members_as_percent_of_their_mean_size": 50.0}, "r²SCAN-D4 against ωB97M-V": {"on_each_member's_sign": {"agree": 2, "disagree": 0}, "on_each_pair's_order": {"agree": 1, "disagree": 0}, "mean_difference": -0.225, "mean_absolute_difference_as_percent_of_the_mean_size": 60.8, "mean_absolute_difference_in_changes_between_members_as_percent_of_their_mean_size": 12.5}}}, {"quantity": "standard potential against the hydrogen electrode, in V, with no outer waters", "methods_and_checks": ["Single points in def2-TZVPD and SMD water, with any CCSD(T) in a local approximation (DLPNO) and near its basis limit, on B3LYP-D4's structures and vibrations of the lowest forms that a learned potential proposed, at 25 °C. Each species' form was chosen by ωB97M-V, allowing for outer waters, and so needn't be its lowest without them, or in another method. Against 76 potentials that were measured, or follow from measured constants, ωB97M-V's values with no outer waters were 0.47 V off on average (83% of their mean size), with a mean error of +0.43. The other methods' average misses were: PBE0-D3(BJ) 0.36, r²SCAN-D4 0.27, LC-ωPBE-D3(BJ) 0.44, CCSD(T) 0.29 (on 12). Between like-charged cases that differ only in the ion or the ligand, the 104 changes were off by 29% of their measured mean size, and 99% of the 83 of 0.2 V or more had the right sign. Within one oxidation state, the 46 changes were off by 18% of their measured mean size, and 100% of the 35 of 0.2 V or more had the right sign. The check of ωB97M-V, whose marks were 0.3 V, 50% and 85%, was missed."], "members": [{"member": "chloride", "note": "[MoCl(OH)₃(H₂O)₂] + e⁻ ⇌ [MoCl(OH)₃(H₂O)₂]⁻. Its record lists a doubt.", "ωB97M-V": -0.74, "PBE0-D3(BJ)": -1.02, "r²SCAN-D4": -1.22, "LC-ωPBE-D3(BJ)": -0.87}, {"member": "fluoride", "note": "[MoF(OH)₃(H₂O)₂] + e⁻ ⇌ [MoF(OH)₃(H₂O)₂]⁻.", "ωB97M-V": -0.84, "PBE0-D3(BJ)": -1.12, "r²SCAN-D4": -1.33, "LC-ωPBE-D3(BJ)": -0.96}], "agreement": {"margin": 0.05, "all methods": {"on_each_member's_sign": {"agree": 2, "disagree": 0}, "on_each_pair's_order": {"agree": 1, "disagree": 0}}, "PBE0-D3(BJ) against ωB97M-V": {"on_each_member's_sign": {"agree": 2, "disagree": 0}, "on_each_pair's_order": {"agree": 1, "disagree": 0}, "mean_difference": -0.28, "mean_absolute_difference_as_percent_of_the_mean_size": 35.4, "mean_absolute_difference_in_changes_between_members_as_percent_of_their_mean_size": 0.0}, "r²SCAN-D4 against ωB97M-V": {"on_each_member's_sign": {"agree": 2, "disagree": 0}, "on_each_pair's_order": {"agree": 1, "disagree": 0}, "mean_difference": -0.485, "mean_absolute_difference_as_percent_of_the_mean_size": 61.4, "mean_absolute_difference_in_changes_between_members_as_percent_of_their_mean_size": 10.0}, "LC-ωPBE-D3(BJ) against ωB97M-V": {"on_each_member's_sign": {"agree": 2, "disagree": 0}, "on_each_pair's_order": {"agree": 1, "disagree": 0}, "mean_difference": -0.125, "mean_absolute_difference_as_percent_of_the_mean_size": 15.8, "mean_absolute_difference_in_changes_between_members_as_percent_of_their_mean_size": 10.0}}}]}